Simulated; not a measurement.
{"material": "amorphous SiO₂/largely crystalline HfO₂ with an oxide layer of 50% Mo and 50% Yb", "family": "dipole layers between amorphous silica and largely crystalline hafnia", "design": {"dopant": "Yb", "codopant": "Mo", "share": 50}, "added_cations_1e14_per_cm2": {"Mo": 3.63, "Yb": 3.63}, "method": "Learned potentials made this structure. NEP89 quenched the two films, and PET-MAD relaxed them, and then, with every mass set to 25 u, melted the middle of the stack at 5000 K, held it at 3200 K for 4.5 ps, cooled it to 1400 K in 9 ps and then to 100 K, and relaxed it. r²SCAN in VASP at 420 eV (PAW, Γ point, dipole correction) then relaxed it for up to 12 steps, towards 0.12 eV/Å. Atoms tagged 0 stayed where the potentials put them, and those tagged 2 moved as one body. A threshold shift is the vacuum step of a blank, which is the same stack with a layer of HfO₂, less this stack's. The learned potential is poor for open 4f shells, so it melted Lu in place of Yb, and only the DFT relaxation tells the two apart. There Yb is trivalent, with its 4f electrons held in the core, so their levels are left out of the gap. Our DFT code has no PAW file of Eu, Gd or Yb with 4f in the core, so VASP calculated these cells. The undoped ones are our DFT code's.", "check_against_measurements": "This method missed its check: for six elements, differences between mean shifts were 0.32 V off, where 0.25 was allowed and predicting no change gives 0.44. That supports a large change's direction, and not its size. The other quantities are unchecked. No measured shift was compared for Mo. No measured shift was compared for Yb.", "limits": "There is no silicon channel, gate metal or fixed charge, and the layer was put at the interface by hand. The potentials have no explicit long-range electrostatics. PET-MAD's energies favour large dipoles more than r²SCAN's do, so it probably exaggerates differences between layers. The slab's free faces can set its gap. The melt's height is fixed by an assumed volume for each oxide, which the added thickness mostly repeats.", "note": "This is one small glass. Its step scatters from glass to glass by 0.6 to 1.2 V, depending on the layer, so only the mean of many is a prediction. A state's shares are of its weight inside VASP's PAW spheres, and another division would give other shares.", "zero_of_the_shifts": "The blank only adds HfO₂ to HfO₂, which should shift nothing, yet its vacuum step lies 0.26 ± 0.05 V from that of the stack with no layer, for an unknown cause. So the zero of these shifts is unsure by about that much, and those from the blank were mostly more negative than the measured ones. This layer's mean shift is negative from the blank and positive from the stack with no layer, so the calculation doesn't show which way it moves a threshold.", "threshold_shift_of_all_cells_V": {"mean": -0.118, "standard_error": 0.078, "cells": 128, "mean_from_the_stack_with_no_layer": 0.147}, "r2SCAN": {"vacuum_step_hafnia_less_silica_eV": -1.839, "slab_gap_eV": 2.572, "highest_filled_state_shares": {"O": 0.96, "Si": 0.0, "Hf": 0.02, "Yb": 0.01, "Mo": 0.01}, "lowest_empty_state_shares": {"O": 0.23, "Si": 0.0, "Hf": 0.04, "Yb": 0.03, "Mo": 0.69}, "threshold_shift_V": -0.547, "largest_force_left_eV_per_angstrom": 0.42, "dopants": {"Mo": {"effective_coordination_number": 3.91, "oxygen_bond_angstrom": 1.788, "share_of_its_oxygens_on_Si": 0.12, "share_of_its_oxygens_on_Hf": 0.35}, "Yb": {"effective_coordination_number": 5.78, "oxygen_bond_angstrom": 2.227, "share_of_its_oxygens_on_Si": 0.52, "share_of_its_oxygens_on_Hf": 0.43}}, "Si_O_Si_bridges": 40, "oxygens_on_one_Si": 16, "O_O_bonds": 0}, "structure_from_the_learned_potentials": {"cell_angstrom": [10.5, 10.5, 30.0], "elements": "O Si Si Si O O O Si O O O Si Si O Si O Si Si Si O Si O O Si O O O Si Si O O O O O Si O O Si O O Si O O O O Si O O Si O O O O Si O Si O O O Si Si O O Si O O O O O O O O Hf O O Hf O O O O Hf O O Hf Hf O Hf O O O Hf O Hf O O O O O Hf O Hf O O O Hf O O Hf O O Hf Hf O O Hf O O O O Hf Hf O O O O Hf O Hf O O Hf O O O Hf O O O Hf O Hf O O Hf O Yb O O O Mo Yb O Mo O Mo O O O Mo O O Yb O O O O O O O Yb", "tags": "11100011111001000110111001011001110001011000001100101011000001110010000121212211121221122211111221212111221211112122221122111122221211222222112111111111111111111111111111", "positions_angstrom": [[2.332, 0.176, 13.072], [3.992, 3.842, 11.443], [6.295, 7.502, 9.149], [1.159, 3.825, 5.964], [6.919, 7.622, 5.98], [6.469, 1.469, 6.202], [10.016, 4.318, 9.984], [8.673, 3.84, 10.892], [2.629, 1.905, 14.832], [7.599, 0.438, 11.085], [3.459, 0.242, 16.399], [8.874, 3.632, 6.29], [10.361, 4.846, 8.465], [8.528, 7.568, 14.088], [3.841, 4.795, 5.768], [1.033, 4.197, 7.551], [7.846, 0.888, 6.879], [7.157, 1.329, 9.813], [4.76, 10.156, 9.805], [4.77, 3.497, 5.369], [6.379, 5.598, 11.697], [10.041, 0.679, 10.32], [2.823, 8.182, 12.416], [8.081, 8.376, 6.864], [1.217, 0.791, 8.201], [7.933, 5.093, 11.599], [1.856, 8.238, 7.382], [9.292, 0.566, 16.864], [0.645, 10.376, 9.443], [8.982, 2.022, 6.583], [10.392, 9.069, 8.834], [2.961, 4.986, 11.959], [5.601, 8.796, 9.794], [1.256, 0.131, 19.359], [2.26, 1.358, 7.098], [3.602, 4.779, 7.367], [3.718, 9.927, 8.592], [9.103, 0.04, 11.5], [2.317, 4.683, 5.176], [7.693, 2.855, 10.042], [2.708, 9.64, 11.817], [7.567, 8.204, 8.423], [1.594, 2.268, 5.95], [10.159, 4.002, 5.338], [4.715, 6.122, 5.446], [6.066, 3.047, 6.252], [9.406, 3.177, 12.141], [5.561, 1.069, 9.659], [0.318, 7.854, 7.857], [0.245, 6.421, 8.631], [1.102, 2.492, 12.926], [8.157, 9.908, 6.323], [0.035, 6.529, 12.449], [4.162, 3.597, 8.31], [3.629, 2.453, 12.23], [3.522, 9.631, 17.551], [7.372, 3.883, 5.728], [3.384, 2.216, 7.911], [7.768, 0.681, 8.464], [3.17, 9.232, 7.215], [5.41, 7.195, 6.456], [3.815, 3.8, 9.84], [6.376, 6.434, 10.308], [2.529, 1.825, 13.242], [5.585, 6.609, 7.971], [2.811, 0.039, 6.322], [4.082, 10.247, 11.249], [9.612, 7.793, 6.737], [8.996, 4.578, 7.612], [4.389, 8.449, 6.524], [5.712, 3.369, 7.824], [9.683, 1.624, 18.002], [4.282, 0.051, 24.396], [4.294, 1.656, 20.766], [5.755, 0.052, 23.011], [2.876, 0.058, 20.645], [2.99, 8.809, 24.768], [8.275, 7.05, 22.816], [2.026, 5.291, 14.312], [4.251, 8.92, 20.899], [0.546, 2.144, 19.308], [8.278, 3.551, 22.817], [4.976, 6.669, 20.162], [4.283, 3.552, 24.398], [6.867, 5.304, 23.302], [9.45, 9.237, 20.211], [9.6, 2.232, 13.934], [5.75, 7.053, 23.008], [0.184, 1.801, 24.819], [0.183, 8.803, 24.821], [5.791, 1.98, 19.432], [2.011, 9.004, 17.338], [8.566, 3.442, 20.699], [7.049, 1.903, 21.185], [2.278, 5.274, 21.125], [3.029, 0.053, 22.81], [5.43, 8.8, 24.824], [10.218, 7.034, 19.483], [9.535, 3.551, 24.399], [5.44, 1.903, 17.489], [1.616, 5.306, 23.296], [1.768, 1.876, 21.195], [10.247, 3.898, 19.882], [3.614, 7.208, 15.555], [1.62, 1.804, 23.295], [0.499, 7.055, 23.006], [7.107, 8.77, 21.202], [6.87, 1.802, 23.304], [3.963, 10.404, 18.913], [9.541, 1.595, 20.705], [5.69, 8.724, 19.553], [8.617, 7.304, 20.556], [5.755, 3.553, 23.011], [7.24, 7.251, 19.096], [1.619, 8.804, 23.294], [0.504, 0.053, 23.005], [0.181, 5.303, 24.821], [5.428, 5.303, 24.824], [9.295, 8.918, 11.615], [3.125, 3.419, 20.65], [9.532, 7.052, 24.398], [8.281, 0.046, 22.818], [5.392, 5.793, 17.468], [9.804, 9.584, 17.342], [4.649, 8.419, 17.69], [8.18, 0.129, 20.753], [3.027, 3.554, 22.814], [9.537, 0.05, 24.397], [8.241, 5.304, 24.772], [8.244, 1.804, 24.773], [0.418, 8.813, 18.796], [2.987, 5.308, 24.767], [7.274, 3.514, 19.127], [4.849, 3.954, 19.752], [6.868, 8.802, 23.301], [3.023, 7.062, 22.812], [0.502, 3.554, 23.006], [2.991, 1.805, 24.767], [4.28, 7.054, 24.396], [5.431, 1.802, 24.824], [3.068, 7.098, 20.698], [1.765, 8.678, 21.014], [8.241, 8.802, 24.774], [6.266, 5.365, 19.327], [0.379, 6.03, 16.662], [3.436, 2.552, 16.717], [9.43, 0.516, 12.982], [5.545, 4.183, 11.648], [7.791, 2.564, 14.67], [3.768, 6.437, 17.138], [1.606, 10.288, 15.335], [2.758, 6.807, 18.624], [0.984, 4.725, 15.769], [2.47, 2.795, 18.852], [9.855, 7.994, 13.154], [7.724, 0.71, 16.554], [0.567, 8.729, 14.231], [3.021, 4.865, 16.678], [6.369, 1.829, 15.611], [7.574, 5.373, 20.998], [5.682, 6.421, 12.868], [3.664, 6.58, 13.386], [5.165, 3.14, 15.415], [6.681, 0.053, 19.367], [5.715, 0.626, 14.648], [1.114, 3.237, 16.716], [10.213, 4.192, 14.522], [10.257, 0.951, 15.536], [1.674, 9.827, 10.572], [0.858, 4.591, 12.546]]}, "structure_after_r2SCAN": {"cell_angstrom": [10.5, 10.5, 30.0], "elements": "O Si Si Si O O O Si O O O Si Si O Si O Si Si Si O Si O O Si O O O Si Si O O O O O Si O O Si O O Si O O O O Si O O Si O O O O Si O Si O O O Si Si O O Si O O O O O O O O Hf O O Hf O O O O Hf O O Hf Hf O Hf O O O Hf O Hf O O O O O Hf O Hf O O O Hf O O Hf O O Hf Hf O O Hf O O O O Hf Hf O O O O Hf O Hf O O Hf O O O Hf O O O Hf O Hf O O Hf O Yb O O O Mo Yb O Mo O Mo O O O Mo O O Yb O O O O O O O Yb", "tags": "11100011111001000110111001011001110001011000001100101011000001110010000121212211121221122211111221212111221211112122221122111122221211222222112111111111111111111111111111", "positions_angstrom": [[2.523, 0.184, 13.146], [4.142, 3.838, 11.44], [6.312, 7.487, 9.142], [1.159, 3.825, 5.964], [6.919, 7.622, 5.98], [6.469, 1.469, 6.202], [10.085, 4.262, 9.958], [8.844, 3.793, 10.967], [2.871, 2.031, 14.856], [7.647, 0.221, 11.072], [4.102, 0.287, 16.161], [8.874, 3.632, 6.29], [10.361, 4.846, 8.465], [8.654, 7.937, 14.376], [3.841, 4.795, 5.768], [1.033, 4.197, 7.551], [7.846, 0.888, 6.879], [7.23, 1.243, 9.878], [4.786, 10.139, 9.792], [4.77, 3.497, 5.369], [6.546, 5.582, 11.654], [10.055, 0.648, 10.347], [2.876, 8.172, 12.407], [8.081, 8.376, 6.864], [1.217, 0.791, 8.201], [8.084, 5.074, 11.589], [1.856, 8.238, 7.382], [9.904, 0.63, 16.892], [0.666, 10.369, 9.453], [8.982, 2.022, 6.583], [10.392, 9.069, 8.834], [3.14, 4.996, 11.995], [5.57, 8.741, 9.805], [2.184, 0.461, 19.095], [2.26, 1.358, 7.098], [3.602, 4.779, 7.367], [3.718, 9.927, 8.592], [9.165, -0.054, 11.534], [2.317, 4.683, 5.176], [7.858, 2.714, 10.236], [2.756, 9.652, 11.841], [7.567, 8.204, 8.423], [1.594, 2.268, 5.95], [10.159, 4.002, 5.338], [4.715, 6.122, 5.446], [6.066, 3.047, 6.252], [9.672, 3.315, 12.252], [5.624, 1.038, 9.696], [0.318, 7.854, 7.857], [0.245, 6.421, 8.631], [1.364, 2.495, 12.855], [8.157, 9.908, 6.323], [0.064, 6.48, 12.892], [4.162, 3.597, 8.31], [3.873, 2.448, 12.256], [4.345, 9.694, 17.321], [7.372, 3.883, 5.728], [3.384, 2.216, 7.911], [7.768, 0.681, 8.464], [3.17, 9.232, 7.215], [5.41, 7.195, 6.456], [3.868, 3.787, 9.854], [6.52, 6.406, 10.269], [2.774, 1.829, 13.271], [5.585, 6.609, 7.971], [2.811, 0.039, 6.322], [4.111, 10.252, 11.233], [9.612, 7.793, 6.737], [8.996, 4.578, 7.612], [4.389, 8.449, 6.524], [5.712, 3.369, 7.824], [10.137, 1.49, 18.266], [5.239, 0.38, 24.125], [5.212, 1.941, 20.48], [6.711, 0.381, 22.74], [3.823, 0.389, 20.361], [3.946, 9.138, 24.498], [9.231, 7.38, 22.546], [2.386, 5.308, 14.402], [5.164, 9.225, 20.682], [1.384, 2.406, 19.062], [9.234, 3.88, 22.547], [5.903, 6.978, 19.928], [5.239, 3.881, 24.128], [7.823, 5.634, 23.032], [10.357, 9.524, 20.035], [10.001, 2.186, 13.898], [6.706, 7.382, 22.738], [1.14, 2.13, 24.548], [1.139, 9.132, 24.551], [6.717, 2.333, 19.214], [2.831, 9.031, 17.287], [9.481, 3.778, 20.45], [7.987, 2.245, 20.92], [3.194, 5.583, 20.911], [3.986, 0.382, 22.54], [6.387, 9.13, 24.554], [11.108, 7.276, 19.414], [10.491, 3.88, 24.129], [6.158, 2.095, 17.339], [2.572, 5.635, 23.026], [2.696, 2.183, 20.946], [11.134, 4.185, 19.569], [4.183, 7.224, 15.441], [2.576, 2.133, 23.025], [1.455, 7.384, 22.736], [8.017, 9.122, 20.94], [7.826, 2.131, 23.034], [4.829, 10.547, 18.632], [10.508, 1.991, 20.666], [6.571, 9.043, 19.303], [9.443, 7.623, 20.35], [6.711, 3.882, 22.741], [8.118, 7.553, 18.833], [2.575, 9.133, 23.024], [1.46, 0.382, 22.735], [1.137, 5.632, 24.551], [6.384, 5.632, 24.554], [9.503, 8.855, 11.74], [4.03, 3.732, 20.41], [10.489, 7.382, 24.128], [9.237, 0.375, 22.548], [6.169, 5.857, 17.218], [10.82, 9.759, 17.162], [5.466, 8.501, 17.487], [9.159, 0.519, 20.419], [3.984, 3.883, 22.544], [10.494, 0.379, 24.127], [9.197, 5.634, 24.502], [9.2, 2.133, 24.503], [1.379, 9.023, 18.805], [3.944, 5.637, 24.497], [8.175, 3.855, 18.865], [5.782, 4.28, 19.604], [7.824, 9.131, 23.031], [3.979, 7.391, 22.542], [1.458, 3.884, 22.736], [3.947, 2.134, 24.497], [5.236, 7.383, 24.126], [6.387, 2.131, 24.554], [4.037, 7.38, 20.472], [2.675, 8.962, 20.639], [9.197, 9.131, 24.504], [7.169, 5.677, 19.05], [0.859, 5.9, 16.762], [4.08, 2.522, 16.592], [9.5, 0.536, 12.986], [5.694, 4.19, 11.589], [8.254, 2.676, 14.682], [4.493, 6.412, 16.975], [1.954, 10.266, 15.513], [3.588, 6.851, 18.476], [1.512, 4.604, 15.915], [3.382, 3.031, 18.683], [10.013, 8.086, 13.385], [8.355, 0.654, 16.492], [0.794, 8.865, 14.349], [3.656, 4.843, 16.59], [6.932, 1.719, 15.47], [8.467, 5.693, 20.75], [5.89, 6.427, 12.83], [3.893, 6.639, 13.334], [5.581, 2.842, 15.068], [7.529, 0.384, 19.174], [6.526, 0.374, 14.543], [1.621, 3.148, 17.016], [10.709, 4.034, 14.749], [10.759, 1.168, 15.553], [1.69, 9.852, 10.619], [1.088, 4.65, 12.713]]}, "run_times": ["melt and quench of 2 cells with the learned potential PET-MAD, 64 runs (170 atoms): 2,215 to 4,688 s each on 4 vCPUs (AMD EPYC, Intel Xeon).", "r²SCAN relaxation in VASP, 128 runs (170 atoms): 1,305 to 7,396 s each on 16 vCPUs (AMD EPYC, Intel Xeon).", "HSE06 single point in VASP, 4 runs (170 atoms): 1,923 to 3,424 s each on 16 vCPUs (AMD EPYC, Intel Xeon)."]}